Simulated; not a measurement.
{"material": "amorphous Si₀.₆Y₀.₄O₁.₈ on monolayer MoSe₂", "family": "amorphous insulators on monolayer channels", "design": {"channel": "MoSe2", "host": "Si", "guest": "Y", "share": 0.4, "nitrogen": 0}, "what": "one periodic stack of amorphous Si₀.₆Y₀.₄O₁.₈ and monolayer MoSe₂, with two interfaces", "formula": "Mo12Y18H8O85Se24Si27", "method": "A stack is periodic, with one perfect trigonal prismatic sheet of 12 formula units between the two faces of a film of the insulator. The film was melted and quenched alone by the learned potential PET-MAD, with every mass set to 25 u, and four hydrogens on each face, which extra anions balance (two H₂O in an oxide). Restraints kept it within 21 Å, the anions apart, and each hydrogen on an anion near its face. That potential, with D3's dispersion, laid the sheet on the film and set the stack's height. Then r²SCAN+rVV10 relaxed its atoms for up to about eight steps at Γ, and r²SCAN at one other k-point lined up the sheet and the film's middle by the potentials at their atoms. The insulator's edges are medians over 6 cells of the glass alone, which PET-MAD quenched and r²SCAN relaxed. They are from PBE0 with 1/ε∞ of exact exchange, in one snapshot of PET-MAD's zero-point and 300 K vibrations. The sheet is cut from the 2H crystal, as r²SCAN+rVV10 relaxes that. Its edges are the free sheet's in HSE06, each moved as spin–orbit coupling moves r²SCAN's. The code is our DFT code, but for the crystal, the spin–orbit shifts and the glass's ε∞, which are VASP's.", "check_against_measurements": {"summary": "This method failed its check, against 20 barriers for holes by photoemission on MoS₂ and WS₂ of one or more layers. A change of insulator was 1.31 eV off (root mean square), where 0.5 was allowed and predicting no change gives 1.28. The values were 1.0 eV off, and the worst, one each of TiO₂ and ZnO, 2.5 eV. Three changes of channel on silica were 0.95 eV off, against 0.57. Six conduction edges by internal photoemission were from 0.4 eV too low to 1.4 eV too high. These figures are from before hydrogen was tethered to the anions in the melt. The channel's gap, which the barrier for electrons subtracts, is unchecked, as are the density, the permittivity and the bonds.", "properties": {}}, "caveats": ["The barriers rest on the dipoles of the film's faces, which the potential and the assumed amount of hydrogen set, and the standard errors leave that out. The potential feels no long-range field, and nothing keeps a film unpolarised. So a stack's barriers are for the film's middle, between faces whose own can differ by 2 eV. An insulator that is grown on a sheet may meet it quite differently, and its screening of the sheet's gap isn't included.", "A stack has a gap if r²SCAN gives it over 0.3 eV at its one k-point. The others are averaged in, and the mean is unsound if they are the majority.", "By our own rule, a cell is partly crystallised if its cations' strongest Bragg peak is over half a perfect crystal's. Glassy ones have 0.15 to 0.4 of it, and some lie between.", "The hybrid's gaps of these glasses can miss those of real films by about 2 eV either way. Silica's is 9.9 eV against a measured 8.9 (Afanas'ev and Stesmans, 2000).", "The quick quench leaves defects in some films, such as molecules of water, or silicon with under four anions."], "this_stack": {"electron_barrier_ev": 1.91, "hole_barrier_ev": 3.901, "r2scan_gap_at_one_k_point_ev": 2.006}, "mean_of_all_stacks": {"electron_barrier_ev": 2.46, "hole_barrier_ev": 3.351, "percent_with_a_gap": 100.0}, "partly_crystallised": false, "strongest_bragg_peak_of_the_cations": 0.254, "closest_pair_across_without_hydrogen": {"atoms": "Se–O", "angstrom": 3.12}, "hydrogens_on_no_anion": 0, "quench_ps": 13.8, "structure_from_learned_potential": {"lattice_angstrom": [[11.46, 0.0, 0.0], [-5.73, 9.924, 0.0], [0.0, 0.0, 27.129]], "sites_fractional": [["Mo", 0.1658, 0.6628, 0.0651], ["Se", 0.8327, 0.3287, 0.0037], ["Se", 0.8313, 0.3282, 0.1245], ["Mo", 0.3321, 0.9952, 0.0648], ["Se", 0.9992, 0.6623, 0.0039], ["Se", 0.9987, 0.6622, 0.1256], ["Mo", 0.1647, 0.161, 0.0654], ["Se", 0.8312, 0.8283, 0.0044], ["Se", 0.8319, 0.8277, 0.1264], ["Mo", 0.3319, 0.4955, 0.0654], ["Se", 0.9968, 0.1592, 0.0051], ["Se", 0.998, 0.1618, 0.1266], ["Mo", 0.4981, 0.8288, 0.0649], ["Se", 0.1657, 0.4958, 0.0046], ["Se", 0.1644, 0.4953, 0.1261], ["Mo", 0.4986, 0.3281, 0.065], ["Se", 0.1651, 0.9953, 0.004], ["Se", 0.1653, 0.9943, 0.126], ["Mo", 0.6653, 0.6614, 0.0654], ["Se", 0.3311, 0.3282, 0.0044], ["Se", 0.3319, 0.3283, 0.1262], ["Mo", 0.8306, 0.9941, 0.0658], ["Se", 0.4987, 0.6616, 0.0044], ["Se", 0.4986, 0.6627, 0.1261], ["Mo", 0.6643, 0.161, 0.0643], ["Se", 0.3321, 0.8288, 0.0038], ["Se", 0.3321, 0.8292, 0.126], ["Mo", 0.8322, 0.4958, 0.0646], ["Se", 0.4983, 0.1621, 0.0035], ["Se", 0.4987, 0.1615, 0.1257], ["Mo", 0.9986, 0.8283, 0.065], ["Se", 0.6649, 0.495, 0.0041], ["Se", 0.6655, 0.4947, 0.1259], ["Mo", 0.9988, 0.328, 0.0649], ["Se", 0.6652, 0.9946, 0.0037], ["Se", 0.6636, 0.9954, 0.1261], ["O", 0.7143, 0.3237, 0.6089], ["Si", 0.9196, 0.5123, 0.2813], ["Si", 0.089, 0.5847, 0.6132], ["Y", 0.1112, 0.9932, 0.525], ["O", 0.3239, 0.0036, 0.5477], ["Si", 0.8178, 0.9498, 0.3389], ["O", 0.6597, 0.4835, 0.7734], ["O", 0.3147, 0.0906, 0.7571], ["O", 0.5559, 0.089, 0.3196], ["O", 0.2994, 0.516, 0.5431], ["Y", 0.0824, 0.3566, 0.5158], ["O", 0.3203, 0.6457, 0.7287], ["O", 0.1623, 0.9963, 0.4406], ["O", 0.5553, 0.0338, 0.6522], ["O", 0.1484, 0.6624, 0.7939], ["O", 0.9983, 0.2623, 0.4343], ["O", 0.3091, 0.726, 0.4491], ["O", 0.3247, 0.0524, 0.6656], ["Y", 0.5527, 0.7806, 0.7532], ["O", 0.5122, 0.4349, 0.4939], ["O", 0.5499, 0.0086, 0.5537], ["O", 0.733, 0.8664, 0.8046], ["Y", 0.4399, 0.5799, 0.4841], ["O", 0.8272, 0.3922, 0.3202], ["Y", 0.5394, 0.1242, 0.3949], ["O", 0.9792, 0.5382, 0.4665], ["Si", 0.9808, 0.6229, 0.5142], ["O", 0.7913, 0.6645, 0.608], ["O", 0.9208, 0.6842, 0.3914], ["Si", 0.9327, 0.7534, 0.3387], ["O", 0.524, 0.0385, 0.869], ["Si", 0.2869, 0.154, 0.6309], ["Si", 0.6454, 0.5594, 0.7247], ["O", 0.2387, 0.2454, 0.6589], ["O", 0.0835, 0.7812, 0.5051], ["O", 0.5347, 0.9163, 0.3974], ["Si", 0.9953, 0.6352, 0.7847], ["O", 0.4512, 0.9908, 0.4662], ["O", 0.2975, 0.8835, 0.3672], ["O", 0.3574, 0.2108, 0.8447], ["O", 0.6771, 0.9381, 0.7033], ["Y", 0.923, 0.2786, 0.7437], ["O", 0.8808, 0.4865, 0.8065], ["O", 0.2693, 0.2983, 0.7662], ["O", 0.4207, 0.5244, 0.6278], ["O", 0.1377, 0.3982, 0.353], ["Si", 0.7293, 0.3944, 0.785], ["O", 0.0695, 0.5291, 0.2835], ["O", 0.1486, 0.0461, 0.6031], ["Si", 0.3486, 0.5914, 0.5969], ["O", 0.6175, 0.4579, 0.6776], ["O", 0.4389, 0.2525, 0.6104], ["Si", 0.1585, 0.5459, 0.334], ["O", 0.836, 0.8195, 0.3343], ["Si", 0.9344, 0.2446, 0.8688], ["O", 0.5433, 0.2222, 0.5091], ["O", 0.9437, 0.2957, 0.5836], ["Si", 0.1469, 0.3345, 0.4049], ["O", 0.7676, 0.2001, 0.3968], ["O", 0.4304, 0.7523, 0.5919], ["O", 0.1153, 0.0557, 0.8125], ["O", 0.7791, 0.0083, 0.6132], ["O", 0.3104, 0.9606, 0.2753], ["Y", 0.1434, 0.7599, 0.4265], ["O", 0.0432, 0.3152, 0.9133], ["Si", 0.7922, 0.7119, 0.5511], ["O", 0.6455, 0.3532, 0.4271], ["O", 0.0838, 0.8801, 0.3283], ["Y", 0.4622, 0.8591, 0.3232], ["Y", 0.5718, 0.4761, 0.5996], ["Y", 0.9464, 0.7148, 0.6675], ["O", 0.7133, 0.098, 0.8018], ["O", 0.9777, 0.7546, 0.8074], ["O", 0.7812, 0.7085, 0.7178], ["Si", 0.4579, 0.8525, 0.4487], ["Si", 0.8402, 0.1297, 0.4281], ["Si", 0.2448, 0.9559, 0.3295], ["O", 0.0798, 0.916, 0.7084], ["O", 0.905, 0.6439, 0.2954], ["O", 0.4199, 0.8324, 0.7935], ["Si", 0.2394, 0.9719, 0.7169], ["O", 0.5462, 0.8051, 0.4807], ["Si", 0.8097, 0.0289, 0.8087], ["Y", 0.9254, 0.8805, 0.7689], ["O", 0.8673, 0.4733, 0.2249], ["Y", 0.7689, 0.1731, 0.3041], ["O", 0.8324, 0.6076, 0.5227], ["O", 0.9515, 0.4815, 0.6427], ["Y", 0.6939, 0.9261, 0.539], ["O", 0.137, 0.7395, 0.6256], ["O", 0.0698, 0.3177, 0.6886], ["O", 0.8856, 0.8703, 0.5383], ["O", 0.7881, 0.2303, 0.8856], ["O", 0.9342, 0.0876, 0.3093], ["O", 0.9716, 0.617, 0.726], ["Y", 0.8582, 0.4598, 0.3999], ["Y", 0.37, 0.8993, 0.6113], ["Si", 0.6624, 0.1595, 0.8472], ["O", 0.0819, 0.5834, 0.3759], ["O", 0.7904, 0.0822, 0.4828], ["Si", 0.5298, 0.3201, 0.4684], ["Y", 0.2886, 0.4321, 0.7064], ["Si", 0.4695, 0.0621, 0.5214], ["O", 0.8422, 0.0116, 0.3946], ["O", 0.3031, 0.1054, 0.354], ["O", 0.2033, 0.5452, 0.624], ["Si", 0.2688, 0.1778, 0.7936], ["O", 0.7311, 0.3129, 0.7362], ["O", 0.0425, 0.5596, 0.5548], ["Si", 0.6974, 0.0324, 0.6577], ["Si", 0.2502, 0.1287, 0.408], ["O", 0.6807, 0.9278, 0.3144], ["Si", 0.8523, 0.3263, 0.6211], ["O", 0.2434, 0.4327, 0.4477], ["O", 0.2714, 0.8504, 0.7224], ["O", 0.1796, 0.2151, 0.3953], ["O", 0.396, 0.2156, 0.4355], ["O", 0.6367, 0.2777, 0.8256], ["O", 0.8036, 0.2038, 0.6652], ["O", 0.3136, 0.65, 0.324], ["O", 0.8877, 0.0827, 0.8615], ["O", 0.8077, 0.1727, 0.2306], ["Y", 0.5856, 0.2395, 0.6727], ["O", 0.5174, 0.5792, 0.7325], ["Si", 0.2851, 0.7436, 0.7615], ["O", 0.0923, 0.1912, 0.5415], ["O", 0.9916, 0.3209, 0.8181], ["Y", 0.0304, 0.1749, 0.6241], ["O", 0.9117, 0.0808, 0.762], ["O", 0.6349, 0.6718, 0.5417], ["H", 0.8073, 0.5033, 0.2127], ["H", 0.3992, 0.0408, 0.2729], ["H", 0.9419, 0.0811, 0.2741], ["H", 0.83, 0.2301, 0.2027], ["H", 0.4413, 0.2178, 0.8435], ["H", 0.4755, 0.963, 0.8459], ["H", 0.1277, 0.0147, 0.8419], ["H", 0.128, 0.3853, 0.9008]]}, "structure_after_r2scan": {"lattice_angstrom": [[11.46, 0.0, 0.0], [-5.73, 9.924, 0.0], [0.0, 0.0, 27.129]], "sites_fractional": [["Mo", 0.2022, 0.6555, 0.065], ["Se", 0.8688, 0.3223, 0.0039], ["Se", 0.8689, 0.3215, 0.125], ["Mo", 0.3689, 0.9889, 0.0648], ["Se", 0.0357, 0.6554, 0.0035], ["Se", 0.0361, 0.6561, 0.1262], ["Mo", 0.202, 0.1549, 0.065], ["Se", 0.8689, 0.8222, 0.0036], ["Se", 0.869, 0.8222, 0.1261], ["Mo", 0.3692, 0.4889, 0.065], ["Se", 0.0355, 0.1543, 0.0037], ["Se", 0.0355, 0.1549, 0.1262], ["Mo", 0.5356, 0.8222, 0.0647], ["Se", 0.2028, 0.489, 0.0039], ["Se", 0.2019, 0.4883, 0.1262], ["Mo", 0.5353, 0.3216, 0.065], ["Se", 0.2023, 0.9888, 0.0035], ["Se", 0.2022, 0.9885, 0.1262], ["Mo", 0.7021, 0.6558, 0.0649], ["Se", 0.3687, 0.3218, 0.0037], ["Se", 0.3687, 0.3218, 0.1262], ["Mo", 0.8686, 0.9886, 0.065], ["Se", 0.5355, 0.6553, 0.0035], ["Se", 0.5356, 0.6559, 0.1261], ["Mo", 0.7015, 0.1547, 0.0646], ["Se", 0.3687, 0.8221, 0.0035], ["Se", 0.3691, 0.8222, 0.1261], ["Mo", 0.8693, 0.4893, 0.0649], ["Se", 0.5353, 0.1555, 0.0034], ["Se", 0.5356, 0.155, 0.1262], ["Mo", 0.0358, 0.8221, 0.0648], ["Se", 0.7021, 0.4886, 0.0037], ["Se", 0.702, 0.4892, 0.1259], ["Mo", 0.0359, 0.3214, 0.0646], ["Se", 0.7023, 0.9888, 0.0032], ["Se", 0.7016, 0.9884, 0.1261], ["O", 0.6972, 0.3417, 0.6125], ["Si", 0.9176, 0.5079, 0.281], ["Si", 0.0855, 0.5925, 0.6151], ["Y", 0.0937, 0.989, 0.5216], ["O", 0.3098, 0.998, 0.541], ["Si", 0.835, 0.9552, 0.3401], ["O", 0.6306, 0.4803, 0.7791], ["O", 0.2898, 0.0952, 0.754], ["O", 0.5652, 0.0844, 0.313], ["O", 0.2944, 0.5189, 0.5446], ["Y", 0.0726, 0.3768, 0.5153], ["O", 0.2911, 0.6412, 0.733], ["O", 0.1581, 0.0047, 0.4385], ["O", 0.5376, 0.0373, 0.6515], ["O", 0.1261, 0.6622, 0.8018], ["O", 0.9965, 0.27, 0.433], ["O", 0.3091, 0.7417, 0.4484], ["O", 0.297, 0.0399, 0.6648], ["Y", 0.5294, 0.7832, 0.7549], ["O", 0.4943, 0.4361, 0.4668], ["O", 0.5468, 0.0291, 0.5526], ["O", 0.715, 0.8728, 0.8029], ["Y", 0.4368, 0.5822, 0.4846], ["O", 0.8343, 0.3868, 0.3205], ["Y", 0.545, 0.1192, 0.3892], ["O", 0.9667, 0.5118, 0.4723], ["Si", 0.9776, 0.6193, 0.5134], ["O", 0.7818, 0.6641, 0.6111], ["O", 0.896, 0.657, 0.3939], ["Si", 0.9243, 0.7327, 0.3419], ["O", 0.5079, 0.0374, 0.8758], ["Si", 0.2695, 0.1509, 0.6313], ["Si", 0.6242, 0.5583, 0.7298], ["O", 0.2182, 0.2405, 0.659], ["O", 0.071, 0.7758, 0.4979], ["O", 0.541, 0.9118, 0.3968], ["Si", 0.9729, 0.6321, 0.79], ["O", 0.4648, 0.0041, 0.4636], ["O", 0.329, 0.9261, 0.3679], ["O", 0.3378, 0.2184, 0.8415], ["O", 0.6558, 0.9408, 0.7035], ["Y", 0.9105, 0.2932, 0.7423], ["O", 0.8518, 0.4948, 0.8164], ["O", 0.2484, 0.3039, 0.764], ["O", 0.4122, 0.529, 0.6301], ["O", 0.1413, 0.4073, 0.3529], ["Si", 0.7061, 0.3962, 0.7916], ["O", 0.073, 0.5402, 0.2847], ["O", 0.1407, 0.0519, 0.5976], ["Si", 0.3416, 0.5956, 0.598], ["O", 0.5986, 0.4545, 0.6837], ["O", 0.4249, 0.2479, 0.6141], ["Si", 0.1605, 0.555, 0.3349], ["O", 0.8579, 0.8277, 0.3356], ["Si", 0.9176, 0.2512, 0.8677], ["O", 0.5117, 0.229, 0.5051], ["O", 0.9191, 0.3031, 0.5824], ["Si", 0.1485, 0.349, 0.4065], ["O", 0.772, 0.1921, 0.3906], ["O", 0.418, 0.7573, 0.5933], ["O", 0.0953, 0.0639, 0.8114], ["O", 0.7682, 0.0208, 0.6149], ["O", 0.2838, 0.943, 0.2724], ["Y", 0.1485, 0.7748, 0.422], ["O", 0.0282, 0.315, 0.9116], ["Si", 0.7791, 0.7007, 0.5529], ["O", 0.6487, 0.3379, 0.4238], ["O", 0.089, 0.8309, 0.3405], ["Y", 0.4784, 0.8629, 0.3211], ["Y", 0.5638, 0.4726, 0.6057], ["Y", 0.9269, 0.6969, 0.673], ["O", 0.6844, 0.0965, 0.8037], ["O", 0.9595, 0.7601, 0.8052], ["O", 0.7653, 0.7017, 0.7214], ["Si", 0.4619, 0.8597, 0.4486], ["Si", 0.8447, 0.1311, 0.4258], ["Si", 0.239, 0.9526, 0.3283], ["O", 0.0542, 0.9083, 0.7078], ["O", 0.8915, 0.6326, 0.2952], ["O", 0.3978, 0.8281, 0.7976], ["Si", 0.2145, 0.9671, 0.7172], ["O", 0.5438, 0.8109, 0.4842], ["Si", 0.7877, 0.0359, 0.8068], ["Y", 0.9054, 0.8858, 0.7685], ["O", 0.863, 0.4596, 0.2257], ["Y", 0.7805, 0.1732, 0.3006], ["O", 0.8322, 0.6036, 0.527], ["O", 0.9408, 0.4921, 0.6419], ["Y", 0.6934, 0.9502, 0.5388], ["O", 0.1307, 0.7451, 0.6297], ["O", 0.0506, 0.3221, 0.6852], ["O", 0.8644, 0.8594, 0.5378], ["O", 0.7721, 0.2342, 0.8865], ["O", 0.9513, 0.0946, 0.3125], ["O", 0.9512, 0.5936, 0.7318], ["Y", 0.8626, 0.4463, 0.4013], ["Y", 0.3574, 0.907, 0.6079], ["Si", 0.6406, 0.1588, 0.8511], ["O", 0.0849, 0.5887, 0.3785], ["O", 0.7866, 0.0895, 0.4801], ["Si", 0.5193, 0.3158, 0.4556], ["Y", 0.2701, 0.437, 0.7048], ["Si", 0.4602, 0.0712, 0.5176], ["O", 0.8556, 0.0115, 0.3969], ["O", 0.2442, 0.0914, 0.3434], ["O", 0.1951, 0.5464, 0.6261], ["Si", 0.249, 0.1835, 0.7919], ["O", 0.7135, 0.3187, 0.7421], ["O", 0.0547, 0.5764, 0.5557], ["Si", 0.6807, 0.0391, 0.6588], ["Si", 0.2415, 0.1297, 0.4017], ["O", 0.6971, 0.9302, 0.3152], ["Si", 0.8335, 0.3364, 0.6212], ["O", 0.233, 0.4529, 0.4495], ["O", 0.2439, 0.8473, 0.7295], ["O", 0.1938, 0.2384, 0.4007], ["O", 0.4017, 0.202, 0.4175], ["O", 0.6107, 0.2757, 0.8304], ["O", 0.7784, 0.2138, 0.6662], ["O", 0.315, 0.6626, 0.3258], ["O", 0.872, 0.0907, 0.8582], ["O", 0.8636, 0.1831, 0.2331], ["Y", 0.5712, 0.2403, 0.6778], ["O", 0.4991, 0.584, 0.7345], ["Si", 0.2597, 0.7398, 0.7673], ["O", 0.0682, 0.1991, 0.5406], ["O", 0.9697, 0.3315, 0.8171], ["Y", 0.017, 0.1828, 0.6211], ["O", 0.8879, 0.0906, 0.7596], ["O", 0.617, 0.6351, 0.5423], ["H", 0.8127, 0.4948, 0.2091], ["H", 0.3576, 0.0247, 0.259], ["H", 0.9606, 0.0989, 0.2768], ["H", 0.8871, 0.2308, 0.2023], ["H", 0.432, 0.2437, 0.8404], ["H", 0.4564, 0.9603, 0.854], ["H", 0.1009, 0.0354, 0.8443], ["H", 0.1133, 0.389, 0.9012]]}, "definitions": "The barrier for holes is the channel's valence edge less the insulator's, and that for electrons is the insulator's conduction edge less the channel's. By our own rule, the glass's valence edge passes over one filled level for every 20 anions, which in oxides usually puts it 0.2 to 0.7 eV under the highest, and with nitrogen can put it further. Its conduction edge passes over up to as many empty levels that are spread over fewer than ten atoms.", "run_times": ["r²SCAN and HSE06 on the channel in our DFT code, 2 runs (3 to 12 atoms): 10 to 58 s each on 16 vCPUs (AMD EPYC).", "melt, quench and vibrations of the glass with PET-MAD, 6 runs (112 atoms): 1,840 to 2,457 s each on 4 vCPUs (AMD EPYC).", "r²SCAN relaxation of the glass in our DFT code, 6 runs (112 atoms): 93 to 392 s each on 16 vCPUs (AMD EPYC, Intel Xeon).", "levels of the glass in our DFT code, once with HSE06 and twice with dielectric-dependent PBE0, 6 runs (112 atoms): 180 to 493 s each on 16 vCPUs (AMD EPYC, Intel Xeon).", "melt and quench of the film with PET-MAD, 16 runs (138 atoms): 1,823 to 3,095 s each on 4 vCPUs (AMD EPYC).", "relaxation of the sheet on the film with PET-MAD and D3, 16 runs (174 atoms): 323 to 817 s each on 4 vCPUs (AMD EPYC, Intel Xeon).", "r²SCAN+rVV10 relaxation of the stack in our DFT code, 16 runs (174 atoms): 88 to 236 s each on 16 vCPUs (AMD EPYC, Intel Xeon)."]}